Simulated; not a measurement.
{"formula": "SrPdWO6", "space_group": "P312", "property": "electric field gradients and quadrupole couplings", "method": {"name": "r²SCAN", "program": "dft", "known_error": "In our tests on 74 crystals, 83 quadrupole couplings of various elements lay typically 10% from the measured ones, and within 25% four times in five, though small ones can be far off."}, "notes": ["The gradients are for atoms at rest. Vzz is the tensor's principal value of largest size. A coupling is the size of eQVzz/h, for the isotope's tabulated quadrupole moment Q (Stone, IAEA, INDC(NDS)-0833, 2021).", "Spin–orbit coupling is left out, which can move the gradients at and beside W. In our tests it moved some heavy elements' by next to nothing, and Bi's in Bi₂Se₃ by over half.", "We haven't compared a gradient at W with measurement, so the known error doesn't cover it.", "The remaining notes are on the crystal's structure and ground state.", "In our tests on compounds of Rh, Ir, Pd, Pt or Au with oxygen or a halogen, the gap in r²SCAN was typically 30 to 50% narrower than HSE06's, which may itself be too wide."], "values": {"sites": {"Sr": {"Vzz_1e21_V_per_m2": -3.63, "asymmetry": 0.0, "isotope": "87Sr", "quadrupole_coupling_size_MHz": 26.7, "highest_NQR_line_MHz": 4.46}, "Pd": {"Vzz_1e21_V_per_m2": null}, "W": {"Vzz_1e21_V_per_m2": 12.3, "asymmetry": 0.0}, "O": {"Vzz_1e21_V_per_m2": 9.62, "asymmetry": 0.23, "Vzz_axis": "towards a neighbouring Pd", "isotope": "17O", "quadrupole_coupling_size_MHz": 5.96, "highest_NQR_line_MHz": 1.77}}}, "structure": {"cell": {"a": 5.215, "c": 5.342}, "sites": [["Sr", "1a", 0, 0, 0], ["Pd", "1d", "1/3", "2/3", 0.5], ["W", "1f", "2/3", "1/3", 0.5], ["O", "6l", 0.3824, 0.0112, 0.702]], "relaxed_in": "r²SCAN", "starting_structure": "a calculated one from the Alexandria database"}, "ground_state": {"method": "r²SCAN", "program": "dft", "energy_above_hull_meV_per_atom": 86, "magnetic_order": "none"}, "notes_on_the_results": {"notes": ["In 10²¹ V/m², Vzz comes out as +0.56 (asymmetry 0.00) at Pd. That isn't given as a value, since it's what is left of large parts that cancel, on which our codes have disagreed.", "By Löwdin's projections, O's p orbital along the axis of Vzz holds 1.48 electrons, and the two across it 1.70 each on average. These counts move charge from anions to cations, so they compare only between sites with like neighbours, and to about 0.03 electron. In our tests such counts followed large changes of a gradient, but not always those of about 10%."]}, "run_times": {"this_property": ["r²SCAN single point with electric field gradients (9 atoms, 7×7×7 k-mesh): 12 s on 4 vCPUs (AMD EPYC).", "r²SCAN single point (9 atoms, 7×7×7 k-mesh): 12 s on 4 vCPUs (AMD EPYC).", "Together these used 96 vCPU-seconds."]}}